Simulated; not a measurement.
{"formula": "HgCd3Te4", "space_group": "I-42m", "property": "point defect", "of": {"defect": "interstitial Cd"}, "method": {"name": "r²SCAN+rVV10 supercell at one k-point, searched from several starting structures in PBEsol, corrected for its size, and set against HSE06's band edges", "program": "VASP 6.6.1, with our DFT code for the band edges and the permittivity, and pydefect 0.10.1 for the correction", "known_error": "This sort of defect wasn't checked systematically, but donors' levels deeper than 0.1 eV were 0.4 eV from measured ones on average, and anion vacancies' 0.6 eV; formation energies were 0.5 eV off for Schottky and Frenkel pairs, nearly all in halides, and a like calculation of neutral oxygen vacancies was 0.8 eV off."}, "notes": ["Charges from +2 to 0 were calculated, in a supercell of 48 atoms whose images lie 12.2 Å apart. There, at one mean-value k-point, away from Γ, VASP relaxed eight defect structures with PBEsol, and then, with r²SCAN+rVV10, the best at each charge that the defect held. A relaxation stops, often at its first step in the second functional, once it is predicted to gain under 4 meV more in the first or 8 meV in the second, and that gain is counted. One that runs out of steps may have up to 50 meV left. The size correction (after Kumagai and Oba) uses a static permittivity of 12.9.", "Only its likeliest places were calculated, so a lower one may have been missed. Only the nearest neighbours are listed, so longer bonds may be left out.", "The remaining notes are on the crystal's structure and ground state.", "Without spin–orbit coupling, a narrow gap in r²SCAN+rVV10 of a compound of Sb, Te, Hg or Tl can be too wide as well as too narrow.", "With spin–orbit coupling a gap in r²SCAN+rVV10 is usually too narrow, so it needn't be nearer the real one than the gap without."], "caution": "Some of these results are doubtful; see the notes after them.", "structure": {"cell": {"a": 6.518, "c": 13.042}, "sites": [["Hg", "2a", 0, 0, 0], ["Cd", "2b", 0, 0, 0.5], ["Cd", "4d", 0, 0.5, 0.25], ["Te", "8i", 0.2494, 0.2494, 0.3747]], "relaxed_in": "r²SCAN+rVV10", "starting_structure": "a calculated one from the Alexandria database"}, "values": {"host_band_gap_eV": 1.15, "stable_charges": [2, 1, 0], "further_charges_may_be_stable": true, "transition_levels": [{"charges": "+2/+1", "above_valence_band_eV": 1.12, "below_conduction_band_eV": 0.03, "kind": "shallow donor"}, {"charges": "+1/0", "above_valence_band_eV": 1.14, "below_conduction_band_eV": 0.01, "kind": "shallow donor"}], "formation_energy_with_fermi_level_at_valence_band_top_eV": {"+2": 0.12, "+1": 1.24, "0": 2.38}, "formation_energy_with_fermi_level_in_mid_gap_eV": 1.27, "growth_for_these_energies": {"favours_the_defect": "most", "chemical_potentials_from_elements_at_0_K_eV": {"Cd": -0.71}, "in_equilibrium_with": ["elemental Hg", "solid CdTe from the Materials Project"]}, "opposite_growth": {"chemical_potentials_from_elements_at_0_K_eV": {"Cd": -1.03}, "in_equilibrium_with": ["elemental Te", "solid HgTe from the Materials Project"], "adds_to_formation_energy_eV": 0.32}}, "ground_state": {"method": "r²SCAN+rVV10", "program": "our DFT code", "energy_above_hull_meV_per_atom": 3, "magnetic_order": "none"}, "notes_on_the_results": {"notes": ["Aligned by the mean electrostatic potential, HSE06's valence-band top lies 0.21 eV below r²SCAN+rVV10's, and its conduction-band bottom 0.20 eV above r²SCAN+rVV10's, whose gap is 0.73 eV with the supercell's settings. These values leave out spin–orbit coupling, which narrows the ground state's gap by 0.25 eV. Unless it is said below, a deep level stays put while those edges move, so its depth changes by that edge's shift.", "The level (+2/+1) is shallow: no deeper state of its electron was found by a search that began in PBEsol, and a hydrogen-like model with a calculated band mass of 0.086 free-electron masses binds it by roughly 0.028 eV. The level (+1/0) is shallow: no deeper state of its electron was found by a search that began in PBEsol, and a hydrogen-like model with a calculated band mass of 0.086 free-electron masses binds it by under 0.01 eV.", "At a charge of +2, it has 4 Te at 2.86 to 2.90 Å, 5 Cd at 3.29 to 3.37 Å and 1 Hg at 3.46 Å.", "These energies put the crystal 3 meV per atom above its competing phases of other formulas, which is within the functional's error, so it is taken as level with them, which narrows the chemical potentials' range or fixes them. From its element at 0 K, whatever else that would form, it costs 0.71 eV less.", "No run was made at a negative charge, since the search stops where PBEsol shows no level of the defect's own for more electrons, so such a state isn't ruled out.", "Another form of this crystal is 1 meV per atom lower, so this one may be unstable to a distortion that this supercell can't hold."]}, "run_times": {"this_property": ["Our DFT code, r²SCAN single point, 2 runs (8 atoms): 5 s (32 k-points) and 15 s (147 k-points) on 4 vCPUs (Intel Xeon 6975P-C).", "Our DFT code, r²SCAN single point with band energies, 3 runs (8 atoms, 75 k-points): from 7 s (bands at 4 k-points) to 22 s (bands at 61 k-points) on 4 vCPUs (AMD EPYC), summing to 49 s.", "Our DFT code, HSE06 single point (8 atoms, 75 k-points): 80 s on 16 vCPUs (Intel Xeon).", "Our DFT code, r²SCAN DFPT Γ-point phonons, permittivity and Born charges with their ground state (8 atoms, 147 k-points, further k-points of its own for the field's response): 69 s on 16 vCPUs (AMD EPYC).", "pydefect, finite-size charge corrections, 7 runs: 2 to 3 s each on 4 vCPUs, summing to 15 s.", "Its runs, timed or not, include those on the perfect crystal, and any on an element, but not those behind its hull of competing phases."]}}